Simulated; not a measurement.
{"formula": "KF", "space_group": "Pm-3m", "property": "band gap", "method": {"name": "HSE06, without phonons or spin–orbit coupling, but for the values that name the coupling", "program": "dft"}, "notes": ["The remaining notes are on the crystal's structure and ground state.", "A real form can lie above another if it is made at high pressure or temperature. DFT can also misrank two forms, as r²SCAN puts rutile above anatase, and hcp Co above bcc."], "structure": {"cell": {"a": 3.179}, "sites": [["K", "1a", 0, 0, 0], ["F", "1b", 0.5, 0.5, 0.5]], "relaxed_in": "r²SCAN", "starting_structure": "a calculated one from the Materials Project"}, "values": {"band_gap_eV": 8.91, "gap_type": "indirect, but nearly direct", "valence_top_at": "M", "conduction_bottom_at": "Γ", "least_direct_gap_eV": 8.94, "least_direct_gap_at": "Γ", "band_gap_with_spin_orbit_eV": 8.91}, "measured": ["Measured on KF (Fm-3m): band gap 10.8 eV.", "Measured on KF (rock salt, Fm-3m): band gap 10.8 eV (mostly low-temperature values).", "Measured on KF (rocksalt, Fm-3m): band gap 10.7 eV."], "ground_state": {"method": "r²SCAN", "program": "dft", "energy_above_hull_meV_per_atom": 57, "band_gap_eV": 7.72, "magnetic_order": "none"}, "notes_on_the_results": {"notes": ["Spin–orbit coupling doesn't change the gap in r²SCAN on this structure, and so is taken not to change HSE06's.", "The remaining notes are on the crystal's structure and ground state.", "The crystal lies 57 meV per atom above another structure of this formula, a measured one (COD 9008652) in space group Fm-3m."], "on_the_method": {"known_error": "In our tests on 19 halides to which it gave over 6 eV, HSE06 was 2 eV narrower than the measured gap on average."}}, "run_times": {"this_property": ["HSE06 single point (2 atoms, 256 k-points): 5 s on 16 vCPUs (AMD EPYC).", "r²SCAN+SOC single point with band energies (2 atoms, 256 k-points, with a search for the band edges over many further k-points): 6 s on 4 vCPUs (AMD EPYC).", "Together these used 1.7 vCPU-minutes.", "Of these, the runs added for a study of the band edges with spin–orbit coupling (methods run: r²SCAN+SOC) used 24 vCPU-seconds.", "A calculation may also rest on runs that weren't added for it."]}}